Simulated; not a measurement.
{"defect": "a vacancy of O", "passivant": "H", "place": "0.3 Å into the orthorhombic Hf₀.₅Zr₀.₅O₂ from interface 2, orthorhombic Hf₀.₅Zr₀.₅O₂(100) over amorphous SiO₂", "stack": "orthorhombic Hf₀.₅Zr₀.₅O₂(100) on amorphous SiO₂", "series": ["the passivants of one O vacancy (at O223, a vacancy of O) in a stack of orthorhombic Hf₀.₅Zr₀.₅O₂(100) on amorphous SiO₂, by the passivant"], "model": "The clean cell has 261 atoms and is 11.3 × 11.3 Å in the plane. It repeats 13 Å of orthorhombic Hf₀.₅Zr₀.₅O₂ and 13 Å of amorphous SiO₂, with no vacuum. The periodic stack has 13 Å of orthorhombic Hf₀.₅Zr₀.₅O₂(100), at its own lattice, and 13 Å of amorphous SiO₂, with two abrupt interfaces and no hydrogen. The crystal's longest axis is normal to the interfaces, so it is polarised along them, and not across them. The glass was melted and quenched between the crystal's faces, with springs to keep the crystal whole, on the learned potential NEP89, and then annealed on the learned potential PET-MAD, while a restraint kept the layers from polarising along the normal. This one was chosen from 8 that r²SCAN relaxed, by their energies, gaps, built-in fields and odd coordinations. It was made with Hf, of which Zr then replaced half, in an ordered pattern. r²SCAN aged it by keeping whichever of 252 local disturbances lowered it, and relaxed its atoms and its period. It is one model of many possible local structures.", "method": "Plane-wave PAW DFT in our DFT code, with waves that fade out about a cutoff of 510 eV and end at 561, the one k-point (¼, ¼, ¼) and 0.01 eV of Gaussian smearing. The meta-GGA r²SCAN and the screened hybrid HSE06 each relaxed all the atoms, at a fixed lattice. The learned potential PET-MAD, which knows no charge, relaxed 42 starts of the bare defect and 46 with the passivant, and proposed their forms. Rough neutral single points, and then the relaxed states' orbitals, suggested which charges could be stable with the Fermi level between about -0.5 and 7.0 eV on HSE06's scale below. No charge past ±4 was tried, nor past ±2 in a cell that differs from the clean one only by an O atom or an added H. r²SCAN relaxed the likeliest forms, and any that were built by rule, with the charge +2, +1 or 0 when bare and +3, +1 or 0 with the passivant. In each charge that the bare defect or the passivated one held, it also relaxed any new form among the lowest two that another learned potential found from those forms and 32 or more distortions. For the bare and the passivated defect that search had two rounds, whose starts and forms are counted together, repeats included. The second had more and other distortions, and handed up to twice as many forms to r²SCAN. In the end each charge's Gaussian was moved across the layers from the defect's centre, by its fitted dipole over that charge and by 4 Å at most. The dipole was fitted again there, and that correction is the one used unless it gave a lower energy. The forms were then ranked again. HSE06 relaxed the lowest of them, and further starts. Each charge's lowest state was then solved again with a free spin and a search for lower electronic states. A charge counts only if it stays at the defect, and its periodic images are removed by this study's own solution of Komsa and Pasquarello's model for layered dielectrics. The single points are only of the charges that HSE06 holds. So small a cell can't show a shallow level. A layer's band edges are calculated apart, in the same functional on a k-mesh, and lined up by the potential at its inner atoms. They are the bulk material's, and lack a thin layer's confinement, though a monolayer's are those of the lone sheet. A crystal's have r²SCAN's shift from spin–orbit coupling, which nothing else has, and a glass's lie in the tails of its bands. No energy has vibrations or temperature.", "known_errors": "Against 10 measured activation energies of H₂'s reaction with dangling bonds and of the H's loss, with zero-point terms, HSE06 was 0.35 eV off on average (16% of their size). That missed our marks, but beat predicting no change between like cases. The others' mean misses were: HISS 0.36 eV (17%), r²SCAN 0.39 eV (18%). At the Si and Ge of a channel, its barriers counted from H₂ in the gas were on average 0.33 eV too low (21%), and its energies to free an H atom 0.48 eV too high (18%). Some of the measured barriers count from H₂ dissolved in the oxide, which could move that first error by 0.1 eV (6%) either way. Those are all in Si, SiGe, SiC or SiO₂, and no other material's, passivant's or step's energy was checked. r²SCAN's anharmonic X–H stretches were on average 2.6% from 12 measured ones, some of them on free surfaces. That failed our check, as it did no better between like cases than predicting no change. Against 10 measured levels of dangling bonds at Si and SiC under SiO₂, HSE06 was 0.58 eV off on average (28% of the gap). That failed our check, as it did no better between like cases than predicting no change. On Si its +1/0 levels were on average 0.31 eV too low (28%), and its 0/−1 levels 0.13 eV too high (12%). On SiC those of a C adatom over a second-layer C, which may not be the measured centre, were 2.01 eV too high (62%). Against 46 measured levels of main-group defects in bulk crystals, placed in the middle of such stacks' channels, HSE06 gave a value for 43, and was 0.13 eV off on average (7% of the gap). That missed our marks, but beat predicting no change between like cases. Against 24 measured levels of transition metals placed likewise, HSE06 was 0.18 eV off on average (13% of the gap). That passed our check. Against 9 measured levels in insulators, which are less surely assigned, HSE06 gave a value for 7, and was 0.54 eV off on average (8% of the insulator's calculated gap), mostly too low. That missed our marks, but beat predicting no change between like cases. Against 36 measured valence offsets at insulators, HSE06 was 0.73 eV off on average (36% of their size), mostly too low. That missed our marks, but beat predicting no change between like cases. HSE06's isotropic hyperfine couplings were a median of 22% from 9 measured ones. That missed our marks, but beat predicting no change between like cases. A 4×4 k-mesh moved r²SCAN's formation energies of seven defects by up to 0.03 eV (about 1%) in a stack on Si that is 12 Å wide, and a Si vacancy's by 0.18 eV (about 5%) in one of 11 Å. The search for forms had one round unless the method says two, and it can miss a lower one, above all in a glass. After one round, a harder search put some charge over 0.1 eV lower in r²SCAN in 18 of 70 random defects, by 0.55 eV on average (19% of those formation energies) and up to 1.3. After two, a third round did so in 8 of 50 others, by 0.47 eV on average (23% of those formation energies) and up to 1.0. A state with fewer than two unpaired electrons had our DFT code's light search for lower electronic states, and its standard one lowered none of 180 such states. In 139 defects, VASP's r²SCAN levels on the same structures differed by 0.02 eV on average (0.8% of the first layer's HSE06 gap). In 73 cases drawn at random, a wider search from another seed found a passivated form over 0.1 eV lower in r²SCAN for 21, by up to 3.44 eV (74% of its binding energy). In 69 cases, VASP's r²SCAN binding energy on the same structures differed by 0.03 eV on average (0.5%).", "notes": ["In HSE06's charge +3 the passivant has left the vacancy's neighbours, and bonds only to O227. The vacancy has itself moved or spread, so that charge's energies and levels include a rearrangement, which the bare defect's may lack. ", "In HSE06's charge +1 the passivant has left the vacancy's neighbours, and bonds only to O200. The vacancy has itself moved or spread, so that charge's energies and levels include a rearrangement, which the bare defect's may lack. ", "The lone interstitial: In HSE06's charge +1 it brings the new bond O124–H262. In HSE06's charge −1 it brings the new bonds Zr2–H262 and Si174–H262.", "Where a charge has rebonded, that goes into its binding and reaction energies too.", "Bare: In HSE06's charge +2 and +1 every held start rebonded, so that the defect left the site at which it was made, or spread into the glass. A level to a charge that stayed includes that rearrangement, which needn't be undone when the carrier returns.", "With the passivant: In r²SCAN charge +3 lies 1.62 eV lower, by its relaxation alone, once the defect has moved to a site nearby, which isn't counted here.", "With the passivant: In HSE06 these atoms have left their sites in the clean stack, by up to 2.2 Å: in charge +3, O124 and O227; in charge +1, O227 and O258. The energies and levels of such a charge include that rearrangement.", "With the passivant: The defect may have further levels in its own layer's wider gap, since a charge whose orbital lies in the bands of orthorhombic Hf₀.₅Zr₀.₅O₂ can't be kept on it here.", "With the passivant: In charge +3 it lies 1.1 Å into the amorphous SiO₂ from interface 2, orthorhombic Hf₀.₅Zr₀.₅O₂(100) over amorphous SiO₂.", "With the passivant: In charge +1 it lies 0.9 Å into the amorphous SiO₂ from interface 2, orthorhombic Hf₀.₅Zr₀.₅O₂(100) over amorphous SiO₂.", "The interstitial H that some binding energies count from isn't at the named place in every charge. In HSE06 its charge +1 lies 0.4 Å into the orthorhombic Hf₀.₅Zr₀.₅O₂ and its charge −1 lies 0.4 Å into the amorphous SiO₂."], "conventions": "Edges, levels and orbitals count from each functional's own valence edge of orthorhombic Hf₀.₅Zr₀.₅O₂, where that layer comes nearest to the bare defect, though a lone interstitial inside that layer counts from the edge at its own place. A built-in field makes that edge vary with depth, which moves any energy that changes the charge. A binding energy is what it takes to remove the passivant, and a reaction energy is negative where passivation gives energy off. An energy at an edge or at mid-gap has the Fermi level there in orthorhombic Hf₀.₅Zr₀.₅O₂, and each defect in its lowest held charge. Atoms keep their numbers in the clean stack, added ones follow those, and z runs across the layers. Each near atom is at its periodic image nearest the defect, so a bond may cross the cell's edge. An IAO charge is an atom's charge in our DFT code's intrinsic atomic orbitals.", "band_edges_eV": {"HSE06": {"orthorhombic Hf₀.₅Zr₀.₅O₂": {"valence": 0.0, "conduction": 5.57}, "amorphous SiO₂": {"valence": -0.45, "conduction": 7.02}}, "HISS": {"orthorhombic Hf₀.₅Zr₀.₅O₂": {"valence": 0.0, "conduction": 6.44}, "amorphous SiO₂": {"valence": -0.48, "conduction": 8.07}}, "TASK": {"orthorhombic Hf₀.₅Zr₀.₅O₂": {"valence": 0.0, "conduction": 5.2}, "amorphous SiO₂": {"valence": -0.43, "conduction": 8.06}}, "r²SCAN": {"orthorhombic Hf₀.₅Zr₀.₅O₂": {"valence": 0.0, "conduction": 4.45}, "amorphous SiO₂": {"valence": -0.35, "conduction": 6.01}}, "G₀W₀ from HSE06, in the bulk crystal, on HSE06's scale, with no like correction to the defect's levels": {"known_error": "G₀W₀'s edges aren't shown to be better than the hybrids'. It has no vertex terms or vibrations, its gap of Si is 1.41 eV, or 26% over the 1.12 measured at room temperature, and a start from r²SCAN made seven crystals' gaps 6 to 15% narrower.", "orthorhombic Hf₀.₅Zr₀.₅O₂": {"valence": -0.77, "conduction": 5.62}}}, "binding_energy_eV": {"against a free H atom": {"with both in charge +1": {"HSE06": 3.58, "HISS": 3.62, "r²SCAN": 3.72}, "at the valence edge": {"HSE06": 4.69, "HISS": 5.28, "r²SCAN": 3.84}, "at mid-gap": {"HSE06": 1.94, "HISS": 2.05, "r²SCAN": 2.29}, "at the conduction edge": {"HSE06": 0.63, "HISS": 0.26, "r²SCAN": 1.67}}, "against interstitial H, as found at one place 2.8 Å into the amorphous SiO₂": {"at the valence edge, where HSE06 gives that the charge +1": {"HSE06": -0.4, "r²SCAN": -0.48}, "at mid-gap, where HSE06 gives that the charge +1": {"HSE06": -0.37, "r²SCAN": 0.2}, "at the conduction edge, where HSE06 gives that the charge −1": {"HSE06": -2.58, "r²SCAN": -1.32}}}, "reaction_energy_at_mid-gap_eV": {"exchanging atoms with H₂ molecules": {"HSE06": 0.33, "HISS": 0.21, "r²SCAN": 0.04}}, "effect on the gap of orthorhombic Hf₀.₅Zr₀.₅O₂": {"bare, it has a deep level in the gap, with a charge that has rebonded; with the passivant, it has a deep level in the gap, but in charge +3 and +1 the passivant has left the vacancy": ["HSE06", "HISS", "TASK", "r²SCAN"]}, "lowest_held_charges_as_the_Fermi_level_rises_through_that_gap": {"bare": {"HSE06": ["+2", "0", "−1", "−2"], "HISS": ["+2", "0", "−1", "−2"], "TASK": ["+2", "0", "−1", "−2"], "r²SCAN": ["+2", "0"]}, "passivated": {"HSE06": ["+3", "+1"], "HISS": ["+3", "+1"], "TASK": ["+3", "+1"], "r²SCAN": ["+3", "+1"]}}, "charge_transition_levels_eV": {"bare": {"+2/+1, which are never the lowest together in HSE06": {"HSE06": 4.43, "HISS": 5.08, "TASK": 4.15, "r²SCAN": 3.65}, "+2/0": {"HSE06": 3.82, "HISS": 4.5, "TASK": 3.41, "r²SCAN": 3.03}, "+1/0, which are never the lowest together in HSE06": {"HSE06": 3.22, "HISS": 3.93, "TASK": 2.67, "r²SCAN": 2.41}, "0/−1": {"HSE06": 5.09, "HISS": 5.8, "TASK": 4.66}, "−1/−2": {"HSE06": 5.44, "HISS": 6.24, "TASK": 4.77}}, "passivated": {"+3/+1": {"HSE06": 2.77, "HISS": 3.37, "TASK": 2.12, "r²SCAN": 1.88}}}, "agreement_of_the_functionals": {"spread_of_the_binding_energy_at_mid-gap": "0.35 eV, or 18% of HSE06's binding energy", "all_give_the_reaction_with_the_elements_one_sign": true}, "bare_at_mid-gap_in_HSE06": [{"charge": "+2", "net_spin_moment_mu_B": 0, "atoms": [{"atom": "Si174", "bonds_angstrom": {"O258": 1.583, "O227": 1.615, "O261": 1.627, "O124": 1.666}, "bond_angles_degrees": [97.9, 98.4, 109.5, 115.2, 115.7, 118.9], "iao_charge": 1.76, "iao_charge_in_the_clean_stack": 1.75}, {"atom": "Hf6", "bonds_angstrom": {"O113": 2.058, "O200": 2.074, "O96": 2.083, "O104": 2.092, "O124": 2.137, "O249": 2.291, "O227": 2.455}, "iao_charge": 1.59, "iao_charge_in_the_clean_stack": 1.57}, {"atom": "Zr1", "bonds_angstrom": {"O125": 1.967, "O227": 2.07, "O251": 2.079, "O150": 2.106, "O108": 2.18, "O111": 2.253}, "iao_charge": 1.67, "iao_charge_in_the_clean_stack": 1.67}, {"atom": "Hf8", "bonds_angstrom": {"O136": 1.92, "O122": 2.004, "O111": 2.058, "O261": 2.073, "O93": 2.224, "O110": 2.376}, "iao_charge": 1.53, "iao_charge_in_the_clean_stack": 1.54}, {"atom": "O227", "bonds_angstrom": {"Si174": 1.615, "Zr1": 2.07, "Hf6": 2.455}, "bond_angles_degrees": [92.1, 113.2, 142.1], "iao_charge": -0.87, "iao_charge_in_the_clean_stack": -0.86}, {"atom": "Hf9", "bonds_angstrom": {"O123": 2.021, "O230": 2.034, "O248": 2.077, "O139": 2.23, "O112": 2.257, "O102": 2.277, "O188": 2.303}, "iao_charge": 1.63, "iao_charge_in_the_clean_stack": 1.64}, {"atom": "O91", "bonds_angstrom": {"Zr13": 1.973, "Hf20": 1.977}, "bond_angles_degrees": [132.2], "iao_charge": -0.75, "iao_charge_in_the_clean_stack": -0.78}, {"atom": "Zr11", "bonds_angstrom": {"O89": 1.973, "O78": 2.016, "O104": 2.135, "O99": 2.161, "O116": 2.179, "O65": 2.209, "O54": 2.404}, "iao_charge": 1.59, "iao_charge_in_the_clean_stack": 1.61}], "distances_across_the_defect_angstrom": {"Si174–Hf6": 2.99, "Si174–Zr1": 3.49, "Hf6–Zr1": 3.78}, "new_bonds_angstrom": {"Zr5–O95": 2.4, "Hf6–O227": 2.45, "Zr11–O54": 2.4, "O124–Si174": 1.67}, "broken_bonds_angstrom": {"Hf8–O227": 3.62, "Hf9–O91": 2.97, "Zr11–O124": 3.96}, "largest_move_of_a_host_atom_angstrom": {"within 5 Å": 2.08, "beyond": 0.58}, "included_correction_for_periodic_images_eV": 0.08}], "passivated_in_HSE06": [{"charge": "+3", "net_spin_moment_mu_B": 0, "atoms": [{"atom": "H262", "bonds_angstrom": {"O227": 0.972}, "iao_charge": 0.46}, {"atom": "Hf8", "bonds_angstrom": {"O136": 1.903, "O122": 1.972, "O111": 2.036, "O261": 2.066, "O93": 2.269, "O110": 2.455}, "iao_charge": 1.53, "iao_charge_in_the_clean_stack": 1.54}, {"atom": "O227", "bonds_angstrom": {"H262": 0.972, "Si174": 1.679, "Zr1": 2.266}, "bond_angles_degrees": [102.5, 117.3, 139.7], "iao_charge": -0.8, "iao_charge_in_the_clean_stack": -0.86}, {"atom": "Hf9", "bonds_angstrom": {"O230": 2.013, "O123": 2.026, "O248": 2.067, "O139": 2.2, "O112": 2.286, "O102": 2.289, "O188": 2.301}, "iao_charge": 1.63, "iao_charge_in_the_clean_stack": 1.64}, {"atom": "O91", "bonds_angstrom": {"Zr13": 2.032, "Hf20": 2.044, "Zr4": 2.314}, "bond_angles_degrees": [102.8, 113.7, 126.4], "iao_charge": -0.77, "iao_charge_in_the_clean_stack": -0.78}, {"atom": "Hf10", "bonds_angstrom": {"O143": 1.961, "O203": 2.062, "O125": 2.112, "O216": 2.154, "O150": 2.25, "O114": 2.309, "O109": 2.431}, "iao_charge": 1.64, "iao_charge_in_the_clean_stack": 1.65}, {"atom": "O95", "bonds_angstrom": {"Hf16": 2.013, "Zr14": 2.078, "Zr5": 2.199}, "bond_angles_degrees": [103.3, 109.9, 127.6], "iao_charge": -0.78, "iao_charge_in_the_clean_stack": -0.83}, {"atom": "Zr11", "bonds_angstrom": {"O89": 1.97, "O78": 2.009, "O104": 2.155, "O116": 2.169, "O99": 2.191, "O65": 2.223, "O54": 2.306}, "iao_charge": 1.59, "iao_charge_in_the_clean_stack": 1.61}], "new_bonds_angstrom": {"Zr1–O96": 2.65, "Zr4–O91": 2.31, "Zr5–O95": 2.2, "Zr11–O54": 2.31, "O124–Si174": 1.64, "O227–H262": 0.97}, "broken_bonds_angstrom": {"Hf8–O227": 3.54, "Hf9–O91": 3.14, "Hf10–O95": 2.97, "Zr11–O124": 4.13}, "largest_move_of_a_host_atom_angstrom": {"within 5 Å": 1.7, "beyond": 0.68}, "included_correction_for_periodic_images_eV": 0.24}, {"charge": "+1", "net_spin_moment_mu_B": 0, "atoms": [{"atom": "H262", "bonds_angstrom": {"O200": 0.963}, "iao_charge": 0.4}, {"atom": "Zr2", "bonds_angstrom": {"O124": 2.003, "O112": 2.136, "O261": 2.142, "O188": 2.193, "O110": 2.195, "O201": 2.216, "O258": 2.341}, "iao_charge": 1.69, "iao_charge_in_the_clean_stack": 1.65}, {"atom": "O99", "bonds_angstrom": {"Hf18": 2.003, "Hf7": 2.11, "Zr11": 2.153}, "bond_angles_degrees": [105.2, 121.8, 132.8], "iao_charge": -0.78, "iao_charge_in_the_clean_stack": -0.82}, {"atom": "Hf8", "bonds_angstrom": {"O136": 1.936, "O122": 2.044, "O261": 2.092, "O111": 2.103, "O93": 2.142, "O110": 2.291}, "iao_charge": 1.54, "iao_charge_in_the_clean_stack": 1.54}, {"atom": "O227", "bonds_angstrom": {"Si174": 1.597, "Zr1": 1.966}, "bond_angles_degrees": [151.1], "iao_charge": -0.84, "iao_charge_in_the_clean_stack": -0.86}, {"atom": "Hf9", "bonds_angstrom": {"O123": 2.05, "O112": 2.095, "O248": 2.097, "O91": 2.134, "O102": 2.171, "O139": 2.249, "O188": 2.32}, "iao_charge": 1.58, "iao_charge_in_the_clean_stack": 1.64}, {"atom": "O230", "bonds_angstrom": {"Si170": 1.65, "Si153": 1.662}, "bond_angles_degrees": [168.6], "iao_charge": -0.91, "iao_charge_in_the_clean_stack": -0.9}, {"atom": "Si170", "bonds_angstrom": {"O142": 1.604, "O249": 1.641, "O248": 1.641, "O230": 1.65}, "bond_angles_degrees": [101.0, 105.6, 108.9, 109.3, 114.7, 117.3], "iao_charge": 1.77, "iao_charge_in_the_clean_stack": 1.75}], "new_bonds_angstrom": {"Zr2–O258": 2.34, "Zr5–O95": 2.37, "Hf6–O258": 2.2, "Si170–O230": 1.65, "Si174–Si184": 2.37, "O200–H262": 0.96}, "broken_bonds_angstrom": {"Zr2–O99": 3.31, "Hf8–O227": 3.39, "Hf9–O230": 3.02, "Si170–O200": 3.12, "Si184–O258": 3.6}, "largest_move_of_a_host_atom_angstrom": {"within 5 Å": 2.24, "beyond": 0.48}, "included_correction_for_periodic_images_eV": 0.05, "near_atoms_angstrom": {"H262": [0.0, 0.0, 0.0], "O200": [0.16, -0.26, 0.91], "O245": [1.21, 0.31, -1.65], "O143": [1.78, 1.88, 0.54], "Si151": [2.39, 1.12, -0.82], "Hf6": [-1.02, -1.44, 2.17], "Zr4": [2.23, 0.02, 1.79], "O142": [1.14, -2.28, -1.3], "O258": [-2.63, -1.32, 0.68], "Si160": [1.6, -1.12, -2.33], "O227": [-2.75, 1.28, 0.4], "O249": [0.08, -3.05, 1.01], "O208": [3.22, 0.05, 0.03], "Si170": [1.45, -2.98, 0.11], "O150": [-0.64, 3.22, 0.54], "O113": [0.81, -0.76, 3.23], "Si174": [-3.44, -0.09, -0.05], "O248": [2.46, -2.2, 1.14], "Zr1": [-2.2, 2.54, 1.8], "O124": [-2.74, -2.51, 2.82], "O122": [4.08, -0.02, 2.69], "O261": [-4.84, -0.24, 0.86], "O230": [2.16, -4.45, -0.18], "O111": [-3.8, 1.73, 3.09], "Zr2": [-4.47, -2.07, 1.92], "O91": [2.99, -2.28, 3.88], "Hf9": [3.67, -3.49, 2.26], "O123": [1.95, -4.49, 2.71], "O136": [5.05, 2.64, 1.13], "O188": [5.19, -2.76, 0.65], "Si153": [2.61, 5.32, -0.49], "O201": [-4.19, -4.14, 1.19], "O110": [-4.88, -0.59, 3.49], "Hf8": [-5.63, 1.16, 2.21], "Zr11": [-2.23, -3.39, 4.68], "O93": [5.11, 2.46, 3.81], "Hf7": [-3.23, -5.59, 2.31], "O112": [5.4, -2.88, 3.28], "O139": [4.66, -5.15, 1.1], "O99": [-3.91, -4.57, 4.02], "O102": [4.14, -5.13, 3.6], "Hf18": [5.6, -4.44, 4.9]}}], "hydrogen's_vibrations_in_r²SCAN": {"charge": "+1", "stretches_with_only_that_bond's_atoms_moving_per_cm": [{"bond": "O200–H262", "length_angstrom": 0.966, "with_H": {"harmonic": 3734, "anharmonic_fundamental": 3551}, "with_D": {"harmonic": 2719, "anharmonic_fundamental": 2621}}], "harmonic_modes_of_its_H_with_all_other_atoms_held_per_cm": [520, 851, 3630], "their_zero_point_energy_eV": {"H": 0.31, "D": 0.219}}, "higher_forms_with_the_passivant": {"charge +1": {"r²SCAN": [{"eV_higher": 1.19, "net_spin_moment_mu_B": 0, "new_bonds_angstrom": {"Hf6–O258": 2.3, "Si174–Si184": 2.36, "O258–H262": 0.98}, "broken_bonds_angstrom": {"Si184–O258": 3.52}}, {"eV_higher": 1.39, "net_spin_moment_mu_B": 0, "new_bonds_angstrom": {"Hf6–Si174": 3.02, "O227–H262": 0.97}, "broken_bonds_angstrom": {"Hf8–O227": 2.97}}, {"eV_higher": 1.46, "net_spin_moment_mu_B": 0, "new_bonds_angstrom": {"Hf6–Si174": 2.98, "O200–H262": 0.98}}, {"eV_higher": 1.73, "net_spin_moment_mu_B": 0, "new_bonds_angstrom": {"Hf6–Si174": 3.0, "O261–H262": 0.98}}, {"eV_higher": 2.09, "net_spin_moment_mu_B": 0, "new_bonds_angstrom": {"Hf6–Si174": 2.99, "O96–H262": 0.97}}]}}, "charges_tried_and_not_held_with_the_passivant": {"r²SCAN": {"0": "an electron lay in the stack's own empty states, wholly or in part"}}, "run_times": ["r²SCAN relaxation in our DFT code, 43 runs (260 to 262 atoms): 140 to 1,792 s each on 16 vCPUs (AMD EPYC, Intel Xeon).", "search of the defect's forms with the learned potential PET-MAD, 6 runs (260 to 262 atoms): 277 to 778 s each on 16 vCPUs (AMD EPYC, Intel Xeon).", "r²SCAN single point with a search for lower states in our DFT code, 7 runs (260 to 262 atoms): 239 to 587 s each on 16 vCPUs (AMD EPYC, Intel Xeon).", "r²SCAN rough single points on the proposed forms in our DFT code, 10 runs (260 to 262 atoms): 81 to 347 s each on 16 vCPUs (AMD EPYC, AMD EPYC 9755, Intel Xeon, Intel Xeon 6975P-C).", "relaxations with a learned potential, and not DFT, 15 runs (260 to 262 atoms): 8 to 25 s each on one shared H100.", "HSE06 relaxation in our DFT code, 5 runs (260 to 262 atoms): 543 to 1,864 s each on 16 vCPUs (AMD EPYC, Intel Xeon).", "HSE06 single point with a search for lower states in our DFT code, 9 runs (260 to 262 atoms): 48 to 67 s each on one H200.", "HSE06 relaxation in our DFT code, 5 runs (260 to 262 atoms): 34 to 63 s each on one H200.", "r²SCAN relaxation in our DFT code, 18 runs (261 atoms): 15 to 49 s each on one H100.", "r²SCAN single point with a search for lower states in our DFT code, 3 runs (261 atoms): 17 to 20 s each on one H100.", "HSE06 relaxation in our DFT code, 2 runs (261 atoms): 24 to 30 s each on one H100.", "HSE06 single point with a search for lower states in our DFT code, 2 runs (261 atoms): 54 to 57 s each on one H100.", "HISS single point with a search for lower states in our DFT code, 5 runs (260 atoms): 67 to 160 s each on one H200.", "HISS single point with a search for lower states in our DFT code, 3 runs (261 atoms): 76 to 84 s each on one H100.", "TASK single point with a search for lower states in our DFT code, 6 runs (260 to 261 atoms): 261 to 1,144 s each on 16 vCPUs (AMD EPYC, Intel Xeon).", "TASK single point with a search for lower states in our DFT code, 2 runs (261 atoms): 17 to 18 s each on one H100.", "r²SCAN displacements of hydrogen in our DFT code (261 atoms): 1,332 s on 16 vCPUs (AMD EPYC 9755)."]}